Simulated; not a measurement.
{"formula": "PrAl3(BO3)4", "space_group": "C2/c", "property": "electric field gradients and quadrupole couplings", "method": {"name": "r²SCAN", "program": "our DFT code", "known_error": "In our tests on 74 crystals, 83 quadrupole couplings of various elements lay typically 10% from the measured ones, and within 25% four times in five, though small ones can be far off."}, "notes": ["The gradients are for atoms at rest. Vzz is the tensor's principal value of largest size. A coupling is the size of eQVzz/h, for the isotope's tabulated quadrupole moment Q (Stone, IAEA, INDC(NDS)-0833, 2021). A site's number counts its element's sites in the structure's order.", "Any hyperfine field from the 4f moments of Pr is left out.", "The remaining notes are on the crystal's structure and ground state.", "Pr is calculated as trivalent, with its 4f electrons held in the core, so their moment and levels are left out. Its PAW file is pslibrary's, regenerated with an added f projector that was set by agreement with VASP.", "Pr's filled 4f level can really lie above the anions' bands, and narrow the gap greatly.", "The gap in r²SCAN is usually too narrow, unless a real 4f level lies inside it."], "caution": "Some of these results are doubtful; see the notes after them.", "values": {"sites": {"Pr": {"Vzz_1e21_V_per_m2": null}, "Al1": {"Vzz_1e21_V_per_m2": 0.3, "asymmetry": 0.79, "Vzz_axis": "at 73° to its shortest bond (to O)", "isotope": "27Al", "quadrupole_coupling_size_MHz": 1.07, "highest_NQR_line_MHz": 0.294}, "Al2": {"Vzz_1e21_V_per_m2": 0.71, "asymmetry": 0.18, "Vzz_axis": "at 80° to its shortest bond (to O)", "isotope": "27Al", "quadrupole_coupling_size_MHz": 2.51, "highest_NQR_line_MHz": 0.749}, "B1": {"Vzz_1e21_V_per_m2": 2.77, "asymmetry": 0.12, "isotope": "11B", "quadrupole_coupling_size_MHz": 2.72, "highest_NQR_line_MHz": 1.36}, "B2": {"Vzz_1e21_V_per_m2": 2.88, "asymmetry": 0.06, "isotope": "11B", "quadrupole_coupling_size_MHz": 2.83, "highest_NQR_line_MHz": 1.42}, "O1": {"Vzz_1e21_V_per_m2": -6.81, "asymmetry": 0.94, "isotope": "17O", "quadrupole_coupling_size_MHz": 4.21, "highest_NQR_line_MHz": 1.13}, "O2": {"Vzz_1e21_V_per_m2": -8.81, "asymmetry": 0.61, "isotope": "17O", "quadrupole_coupling_size_MHz": 5.45, "highest_NQR_line_MHz": 1.54}, "O3": {"Vzz_1e21_V_per_m2": -6.62, "asymmetry": 0.98, "isotope": "17O", "quadrupole_coupling_size_MHz": 4.1, "highest_NQR_line_MHz": 1.09}, "O4": {"Vzz_1e21_V_per_m2": -6.13, "asymmetry": 0.93, "isotope": "17O", "quadrupole_coupling_size_MHz": 3.79, "highest_NQR_line_MHz": 1.01}, "O5": {"Vzz_1e21_V_per_m2": 6.47, "asymmetry": 0.91, "isotope": "17O", "quadrupole_coupling_size_MHz": 4.0, "highest_NQR_line_MHz": 1.08}, "O6": {"Vzz_1e21_V_per_m2": -7.17, "asymmetry": 0.8, "isotope": "17O", "quadrupole_coupling_size_MHz": 4.44, "highest_NQR_line_MHz": 1.21}}}, "structure": {"cell": {"a": 7.282, "b": 9.377, "c": 11.157, "beta": 103.49}, "sites": [["Pr", "4e", 0, 0.0379, 0.25], ["Al", "4e", 0, 0.5899, 0.25], ["Al", "8f", 0.0556, 0.251, 0.5286], ["B", "8f", 0.1925, 0.3159, 0.2222], ["B", "8f", 0.2478, 0.4709, 0.9938], ["O", "8f", 0.0614, 0.2454, 0.1365], ["O", "8f", 0.0941, 0.3982, 0.9252], ["O", "8f", 0.0964, 0.0999, 0.9402], ["O", "8f", 0.1604, 0.2622, 0.7055], ["O", "8f", 0.1861, 0.4584, 0.2432], ["O", "8f", 0.2489, 0.1189, 0.4958]], "relaxed_in": "r²SCAN", "starting_structure": "a calculated one from the Materials Project"}, "ground_state": {"method": "r²SCAN", "program": "our DFT code", "energy_above_hull_meV_per_atom": 0, "magnetic_order_without_4f_moments": "none"}, "notes_on_the_results": {"notes": ["In 10²¹ V/m², Vzz comes out as −7.67 (asymmetry 0.11) at Pr. That isn't given as a value, since the 4f electrons are frozen as a round shell, which leaves out their own gradient.", "By Löwdin's projections, Al1's p orbital along the axis of Vzz holds 0.39 electrons, and the two across it 0.41 each on average; Al2's p orbital along the axis of Vzz holds 0.39 electrons, and the two across it 0.41 each on average. These counts move charge from anions to cations, so they compare only between sites with like neighbours, and to about 0.03 electron. In our tests an imbalance of under 0.2 electron followed the gradient poorly.", "Where the asymmetry is near 1, Vzz's sign and axis say little."]}, "run_times": {"this_property": ["Our DFT code, r²SCAN single point with electric field gradients (40 atoms, 120 k-points): 12 s on 16 vCPUs (AMD EPYC).", "Our DFT code, r²SCAN single point (40 atoms, 120 k-points): 24 s on 16 vCPUs (AMD EPYC).", "Together these used 9.6 vCPU-minutes."]}}